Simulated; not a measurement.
{"formula": "BaIrGe3", "space_group": "I4mm", "property": "surface energy and work function", "of": {"face": "(1 0 1)", "terminations": ["Ba, with Ge at 1.03 Å and Ir at 1.45 Å beneath it as cut", "Ge, with Ge at 0.66 Å and Ir at 1.66 Å beneath it as cut"]}, "method": {"name": "r²SCAN on a slab", "program": "dft", "known_error": "In our r²SCAN tests, work functions were 0.2 eV too low on average and up to 0.7 (37 faces of 16 crystals), and five elements' mean surface energies within 21% of measurement; compounds' are untested."}, "notes": ["The surface stress is rough: in our test on one face of a metal, it went from 0.8 to 1.9 N/m with the mesh and the thickness.", "The cut breaks 23.5 Ba–Ge (3.35 to 3.45 Å), 7.8 Ba–Ir (3.58 Å), 3.9 Ge–Ge (2.80 Å) and 3.9 Ir–Ge (2.51 Å) bonds per nm², for the two new faces together.", "The slab's two sides differ, so its energy and stress are their means, and any pair of numbers is in the order of the terminations.", "The slab is bare and stoichiometric. A learned potential (PET-OMat) chose its cut and starting positions, from which r²SCAN relaxed it, with its middle held. A reconstruction may have been missed, and no other thickness was tried.", "The values leave out spin–orbit coupling."], "values": {"mean_surface_energy_J_per_m2": 0.99, "work_function_eV": [1.82, 4.68], "mean_tensile_surface_stress_averaged_over_directions_N_per_m": 1.5, "outer_atoms_move_out_from_slab_middle_A": [{"Ba": -0.07}, {"Ge": -0.1}]}, "structure": {"cell": {"a": 4.565, "c": 10.23}, "sites": [["Ba", "2a", 0, 0, 0], ["Ir", "2a", 0, 0, 0.3482], ["Ge", "2a", 0, 0, 0.5883], ["Ge", "4b", 0, 0.5, 0.2473]], "relaxed_in": "r²SCAN", "starting_structure": "a calculated one from the Materials Project", "slab": {"atoms": 20, "thickness_A": 16.7, "surface_cell": {"a": 4.56, "b": 6.05, "gamma": 112.2}}}, "ground_state": {"method": "r²SCAN", "program": "dft", "energy_above_hull_meV_per_atom": 0, "magnetic_order": "none"}, "notes_on_the_results": {"notes": ["Another cut of this face gives 0.94 J/m², as the mean of its two sides."]}, "run_times": {"this_property": ["The learned potential PET-OMat, first guess at the structure, which DFT may not use (5 atoms): 8 s on 4 vCPUs (Intel Xeon).", "The learned potential PET-OMat, screening and relaxations of candidate slabs, 3 runs (at most 112 atoms): from 27 s (1 face) to 2.2 min (12 faces) on 16 vCPUs, summing to 3.4 min.", "r²SCAN relaxation in a fixed cell, 5 runs (cell with vacuum): from 17 s (15 atoms, 64 k-points, 5 steps) to 3.5 min (40 atoms, 30 k-points, 9 steps) on 16 vCPUs, summing to 6.5 min.", "r²SCAN single point, 7 runs: from 40 s (10 atoms, 1,053 k-points) to 2.8 min (40 atoms, 63 k-points, cell with vacuum) on 16 vCPUs (AMD EPYC), summing to 8.4 min.", "r²SCAN single point, 3 runs: from 29 s (15 atoms, 144 k-points, cell with vacuum) to 52 s (5 atoms, 2,304 k-points) on 4 vCPUs (AMD EPYC), summing to 2.0 min.", "Together these used 5.0 vCPU-hours.", "These runs were for 5 cuts of its faces together."]}}